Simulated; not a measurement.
{"formula": "BaZn2GaSi", "space_group": "I4mm", "property": "plasma frequency and Fermi velocity", "method": {"name": "r²SCAN", "program": "The DFT code and BoltzTraP2 26.3.1", "known_error": "In our tests on 28 metals, its plasma frequencies missed the measured ones by 13% in the median and were mostly too high, most of all in the magnets Fe and FeSn, at 1.7 and 2.6 times the measured."}, "notes": ["BoltzTraP2 interpolated the bands from 444 irreducible k-points. The sums over the Fermi surface are at 300 K, without spin–orbit coupling. The plasma frequency is Drude's, unscreened. All electrons are taken to have one mean free path λ, which isn't calculated. Correlations that make electrons heavier are left out."], "values": {"plasma_frequency_eV": 4.48, "rms_fermi_velocity_1e5_m_per_s": 7.04, "resistivity_times_mean_free_path_1e-16_ohm_m2": 18.4, "lowest_plasma_frequency_eV": 3.67, "highest_plasma_frequency_eV": 4.83, "resistivity_times_mean_free_path_along_best_axis_1e-16_ohm_m2": 16.8, "resistivity_times_mean_free_path_along_worst_axis_1e-16_ohm_m2": 22.6}, "structure": {"cell": {"a": 4.441, "c": 10.687}, "sites": [["Ba", "2a", 0, 0, 0], ["Zn", "4b", 0, 0.5, 0.2489], ["Ga", "2a", 0, 0, 0.3805], ["Si", "2a", 0, 0, 0.6217]], "relaxed_in": "r²SCAN", "starting_structure": "a calculated one from the Open Quantum Materials Database"}, "ground_state": {"method": "r²SCAN", "program": "dft", "energy_above_hull_meV_per_atom": 23, "magnetic_order": "none"}, "notes_on_the_results": {"notes": ["The plasma frequency is 4.83 eV in the ab plane and 3.67 along c, with a root mean square of 4.48. On their own k-mesh, these sums have 0.33 states per eV and atom at the Fermi level.", "The resistivity times λ is 16.8 × 10⁻¹⁶ Ω m² in the ab plane and 22.6 along c, with a harmonic mean of 18.4."]}, "run_times": {"this_property": ["r²SCAN single point with band energies, 4 runs (5 atoms, 512 k-points): from 14 s (bands at 89 k-points) to 29 s (bands at 320 k-points) on 4 vCPUs (AMD EPYC), summing to 92 s.", "r²SCAN single point with band energies (5 atoms, 512 k-points, bands at 444 k-points): 10 s on 16 vCPUs (AMD EPYC).", "BoltzTraP2, band interpolation and Boltzmann transport, 3 runs (5 atoms, 3 bands): from 6 s (89 irreducible k-points) to 8 s (444 irreducible k-points) on 4 vCPUs (AMD EPYC), summing to 21 s.", "Together these used 10 vCPU-minutes."]}}